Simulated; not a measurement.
{"material": "amorphous Ge₁₇Ag₅Se₅₀S₂₈", "nominal_atomic_percent": {"Ag": 5.0, "Ge": 17.0, "S": 28.0, "Se": 50.0}, "how_its_cells_were_made": "The learned potential PET-MAD-S 1.6 cooled 6 melts of about 100 atoms (starting temperature 1100 to 1300 K) at 13 to 15 K/ps, under 1 GPa and with its pressure corrected to DFT's, to 45% of their starting temperature, and then to 300 K in a few ps. VASP, in r²SCAN+rVV10 without spin, then relaxed each glass's atoms and volume at 0 K. The melts were cooled under a load, which was chosen to bring six trial glasses near their measured densities. So fast a quench leaves more disorder than a real glass has, and the composition may really crystallise or unmix.", "cell": "Number 3 of 6. One cell's values scatter about the glass's.", "atoms_in_the_cell": {"Ag": 4, "Ge": 17, "S": 28, "Se": 50}, "structure": {"method": "A learned potential's quench, last relaxed in r²SCAN+rVV10 by our DFT code.", "cubic_cell_side_angstrom": 14.069, "positions_angstrom": {"Ag": [[11.01, 2.2, 0.26], [6.9, 6.64, 1.81], [12.67, 4.12, 3.05], [8.83, 12.79, 1.57]], "Ge": [[14.05, 0.48, 7.03], [2.06, 8.5, 5.87], [13.95, 9.74, 3.15], [3.03, 4.89, 5.15], [13.06, 8.12, 7.97], [6.05, 2.91, 6.41], [4.57, 11.66, 6.43], [11.68, 13.19, 0.04], [13.59, 13.01, 10.06], [9.39, 8.33, 8.35], [11.89, 7.28, 1.51], [0.43, 9.92, 10.91], [2.64, 4.92, 2.14], [13.86, 4.83, 13.97], [7.84, 3.29, 4.09], [8.58, 9.51, 11.4], [9.37, 8.48, 3.42]], "S": [[7.8, 9.58, 9.33], [8.2, 7.64, 6.63], [7.46, 0.87, 13.24], [10.38, 8.24, 11.62], [12.96, 6.02, 7.05], [1.46, 3.98, 3.8], [6.8, 1.48, 4.86], [3.48, 9.56, 12.66], [1.7, 12.9, 10.59], [0.17, 13.09, 2.11], [1.27, 11.45, 2.61], [7.22, 4.69, 5.72], [7.05, 0.46, 1.24], [12.69, 11.24, 11.11], [7.1, 8.61, 3.45], [0.32, 9.53, 6.78], [1.66, 8.39, 3.68], [6.0, 2.0, 12.55], [3.92, 3.58, 0.87], [12.3, 10.19, 4.66], [13.92, 12.96, 0.06], [5.28, 13.47, 1.25], [11.0, 14.06, 1.93], [12.06, 6.1, 13.69], [1.72, 2.95, 11.8], [7.16, 5.67, 12.43], [13.02, 9.2, 1.18], [3.66, 4.71, 9.63]], "Se": [[10.19, 11.21, 13.91], [6.51, 12.77, 7.41], [1.33, 9.44, 13.08], [2.06, 10.98, 9.57], [5.91, 7.16, 13.41], [10.12, 2.8, 3.66], [9.79, 13.12, 5.43], [1.43, 6.36, 0.76], [4.63, 6.64, 9.95], [10.98, 5.09, 7.36], [2.3, 6.34, 6.87], [1.81, 13.87, 5.62], [6.22, 2.33, 8.7], [4.08, 11.5, 13.53], [9.56, 7.72, 1.2], [8.78, 12.01, 7.22], [10.51, 10.61, 3.43], [3.72, 0.51, 2.37], [0.12, 4.46, 11.65], [9.77, 4.05, 1.55], [4.53, 12.05, 4.09], [12.33, 6.54, 3.66], [4.31, 6.02, 3.48], [8.31, 1.36, 9.04], [10.18, 6.74, 9.96], [4.46, 0.58, 11.37], [7.14, 10.55, 2.24], [11.25, 9.66, 7.83], [11.03, 0.51, 12.3], [6.89, 6.14, 10.23], [9.9, 6.97, 5.16], [2.74, 1.74, 0.67], [14.01, 7.74, 10.09], [13.02, 1.14, 10.72], [7.35, 4.03, 1.85], [13.48, 2.83, 1.04], [6.9, 12.06, 3.98], [9.13, 11.76, 11.85], [0.67, 1.89, 8.73], [3.29, 13.44, 7.42], [5.28, 12.56, 11.7], [3.69, 2.98, 6.36], [11.53, 3.3, 8.97], [12.68, 1.33, 5.23], [9.55, 3.08, 10.14], [6.88, 9.37, 13.06], [3.59, 4.09, 11.8], [4.14, 9.33, 6.82], [10.55, 1.23, 6.2], [12.94, 12.65, 7.84]]}}, "density": {"method": "The volume that VASP's r²SCAN+rVV10 gave after the learned potential's quench.", "known_error": "It was about 4% under the measured density in 32 chalcogenide glasses and films.", "g_per_cm3": 3.88}, "thermal_conductivity": {"method": "Calculated by the harmonic theory of Allen and Feldman, in r²SCAN+rVV10 without spin, by our plane-wave PAW DFT code. That relaxed the cell's atoms again at its volume, to 0.003 eV/Å, and found its force constants by perturbation theory, at 420 eV and Γ. They were interpolated to 4×4×4 wavevectors, with the long-ranged forces of the Born charges. A mode's diffusivity sums its couplings to the others by the heat flux, and we gave that sum's delta function a Gaussian's standard deviation of 0.45 meV, which is four spacings of the lower half of the modes. The modes have Bose–Einstein statistics, and the structure is frozen at every temperature. Anharmonicity, the long free paths of sound waves, any electrons' heat and a film's interfaces are left out.", "known_error": "It usually reads low, and it failed its check on changes. For about 35 chalcogenide glasses and films at room temperature, it gave a median of about 0.75 of the measured value, and 0.6 to 1.15 for eight in ten. Most bulk selenides read about 0.7, as did Ge₂Sb₂Te₅, the best-measured film, while one laboratory's films and two Te-rich glasses mostly read high. It followed the changes among bulk Ge–Ga–Se glasses, but among like tellurides it did worse than assuming none. Other temperatures are unchecked, and many such glasses soften or crystallise below 600 K.", "at_300_k_w_per_m_k": 0.145, "along_x_y_and_z_at_300_k_w_per_m_k": [0.157, 0.14, 0.138], "by_temperature_w_per_m_k": {"100 K": 0.131, "150 K": 0.139, "200 K": 0.142, "250 K": 0.144, "300 K": 0.145, "400 K": 0.146, "500 K": 0.147, "600 K": 0.147}}, "dielectric_response": {"method": "Perturbation theory in r²SCAN+rVV10 by our DFT code, on one shifted k-point, with the ions' part from the harmonic modes at Γ. One soft mode can dominate that part in a cell.", "known_error": "These weren't checked against measurements, and defect levels in a quenched cell's gap can inflate them. In 99 chalcogenide cells the electronic constant was a median 6% above that of a method in VASP, and the static one 9%.", "electronic_dielectric_constant": 6.68, "static_dielectric_constant": 9.71, "mean_born_charges_e": {"Ag": 0.9, "Ge": 2.53, "S": -0.88, "Se": -0.44}}, "run_times": ["r²SCAN+rVV10 relaxation, perturbation theory with a field and Allen–Feldman sums in our DFT code (99 atoms): 2,535 s on 16 vCPUs (AMD EPYC)."]}